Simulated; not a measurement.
{"material": "amorphous Al₆₇Si₁₇La₁₆ oxide", "nominal_atomic_percent": {"Al": 25.92, "La": 6.19, "O": 61.32, "Si": 6.58}, "how_its_cells_were_made": "The learned potential PET-MAD-S 1.6 cooled 6 melts of about 100 atoms (starting temperature 3200 to 3800 K) at 71 to 83 K/ps, with its pressure corrected to DFT's, to 45% of their starting temperature, and then to 300 K in a few ps. VASP, in r²SCAN+rVV10 without spin, then relaxed each glass's atoms and volume at 0 K. Springs kept the hot anions from pairing. So fast a quench leaves more disorder than a real glass has, and the composition may really crystallise or unmix.", "cell": "Number 2 of 6. One cell's values scatter about the glass's.", "atoms_in_the_cell": {"Al": 26, "La": 6, "O": 60, "Si": 6}, "structure": {"method": "A learned potential's quench, last relaxed in r²SCAN+rVV10 by our DFT code.", "cubic_cell_side_angstrom": 10.515, "positions_angstrom": {"Al": [[7.57, 3.72, 8.98], [10.04, 1.05, 4.63], [7.82, 9.66, 4.19], [10.07, 2.19, 10.24], [10.04, 8.99, 9.63], [6.77, 8.47, 8.32], [5.44, 3.62, 6.87], [5.3, 3.61, 3.92], [5.23, 7.99, 5.58], [8.33, 2.79, 3.26], [3.05, 9.0, 6.91], [0.79, 9.28, 4.56], [7.92, 7.17, 5.92], [8.22, 3.97, 5.77], [6.24, 1.99, 0.49], [8.02, 0.37, 9.1], [3.41, 5.44, 6.06], [9.75, 2.34, 7.49], [7.4, 6.9, 10.35], [5.34, 5.85, 9.07], [8.27, 0.61, 1.64], [0.91, 4.7, 7.56], [9.75, 4.56, 1.0], [0.71, 0.32, 7.92], [4.02, 5.18, 1.57], [5.89, 0.37, 6.5]], "La": [[7.26, 6.05, 3.03], [2.61, 1.86, 5.54], [5.38, 9.16, 1.27], [0.31, 5.3, 4.23], [3.38, 3.07, 9.59], [2.14, 6.91, 10.26]], "O": [[4.23, 5.43, 10.37], [10.45, 8.32, 0.73], [1.8, 8.12, 3.71], [9.31, 0.69, 0.19], [6.73, 10.18, 7.96], [0.54, 5.8, 1.48], [9.27, 2.81, 4.92], [9.23, 7.89, 6.69], [8.3, 2.02, 8.44], [2.31, 1.47, 1.98], [9.81, 4.03, 7.15], [7.54, 9.76, 2.46], [10.49, 1.2, 6.44], [7.35, 2.22, 1.82], [0.34, 7.65, 8.69], [1.2, 8.67, 6.28], [1.24, 0.45, 4.35], [9.58, 9.74, 4.59], [0.41, 3.05, 1.04], [2.24, 4.08, 6.54], [9.54, 10.17, 8.36], [0.52, 2.03, 8.75], [4.18, 2.3, 3.7], [4.32, 10.36, 2.86], [7.14, 3.89, 7.15], [2.7, 5.79, 4.41], [4.55, 4.81, 7.85], [9.03, 4.31, 2.61], [4.66, 1.91, 1.15], [7.07, 5.45, 9.34], [9.02, 3.68, 10.15], [4.66, 9.58, 6.18], [6.04, 3.04, 9.64], [8.42, 5.64, 5.26], [4.6, 7.63, 3.95], [2.77, 3.95, 1.41], [7.04, 0.32, 5.2], [3.25, 6.69, 2.0], [6.45, 7.13, 1.29], [1.6, 4.85, 9.14], [5.31, 4.69, 2.58], [1.29, 3.31, 3.6], [1.15, 10.03, 9.52], [3.12, 8.65, 8.62], [8.16, 8.33, 9.53], [0.75, 6.17, 6.58], [3.74, 7.2, 6.41], [4.78, 4.41, 5.41], [7.01, 3.53, 4.32], [3.12, 9.05, 0.53], [9.56, 7.17, 3.14], [3.48, 0.79, 9.53], [7.09, 8.04, 4.62], [2.32, 0.18, 7.11], [8.8, 6.22, 0.77], [9.28, 1.29, 3.0], [5.01, 1.93, 6.72], [5.71, 7.57, 9.4], [6.48, 7.43, 6.9], [6.87, 0.39, 0.04]], "Si": [[1.68, 2.95, 2.09], [2.78, 9.88, 9.7], [0.22, 7.61, 7.09], [3.09, 7.15, 3.56], [3.89, 1.29, 2.42], [9.99, 7.07, 1.6]]}}, "density": {"method": "The volume that VASP's r²SCAN+rVV10 gave after the learned potential's quench.", "known_error": "It was 4% from the measured density (root mean square) in 45 oxide glasses and dense films.", "g_per_cm3": 3.8}, "thermal_conductivity": {"method": "Calculated by the harmonic theory of Allen and Feldman, in r²SCAN+rVV10 without spin, by our plane-wave PAW DFT code. That relaxed the cell's atoms again at its volume, to 0.003 eV/Å, and found its force constants by perturbation theory, at 500 eV and Γ. They were interpolated to 4×4×4 wavevectors, with the long-ranged forces of the Born charges. A mode's diffusivity sums its couplings to the others by the heat flux, and we gave that sum's delta function a Gaussian's standard deviation of 1.4 meV, which is four spacings of the lower half of the modes. The modes have Bose–Einstein statistics, and the structure is frozen at every temperature. Anharmonicity, the long free paths of sound waves, any electrons' heat and a film's interfaces are left out.", "known_error": "It usually reads low, and it failed its check on films. For about 55 bulk oxide glasses at room temperature, it gave a median 0.8 of the measured value, and 0.65 to 1.1 for eight in ten. About a quarter of those were measured as diffusivities, which we multiplied by our own heat capacities. For 19 oxide and nitride films the median was 0.8 too, but that range was 0.5 to 1.6, and it predicted the changes between one laboratory's films no better than assuming none. In–Zn and In–Ga–Zn oxides read 0.45 to 0.75, and no oxide of Hf or Zr could be checked. Other temperatures are nearly unchecked, and the cold values can be much lower still, as Si₃N₄'s was at 100 K.", "at_300_k_w_per_m_k": 1.06, "along_x_y_and_z_at_300_k_w_per_m_k": [1.01, 1.06, 1.09], "by_temperature_w_per_m_k": {"100 K": 0.438, "150 K": 0.665, "200 K": 0.837, "250 K": 0.964, "300 K": 1.06, "400 K": 1.18, "500 K": 1.25, "600 K": 1.29}}, "dielectric_response": {"method": "Perturbation theory in r²SCAN+rVV10 by our DFT code, on a shifted 2×2×2 mesh, with the ions' part from the harmonic modes at Γ. One soft mode can dominate that part in a cell.", "known_error": "These weren't themselves checked against measurements. In 356 oxide cells both constants were a median 2% above those of a method in VASP, whose static constant erred by about 25% against measured oxides. That one was 1.6 to 1.8 times too high for five of nine films with much La or Zr, and only 0.4 to 0.6 of the four highest measured constants, those of Nb₂O₅, SrTa₂O₆, LaLuO₃ and a bismuth borate.", "electronic_dielectric_constant": 3.02, "static_dielectric_constant": 10.2, "mean_born_charges_e": {"Al": 2.76, "La": 4.01, "O": -1.91, "Si": 3.15}}, "run_times": ["r²SCAN+rVV10 relaxation, perturbation theory with a field and Allen–Feldman sums in our DFT code (98 atoms): 314 s on 16 vCPUs (AMD EPYC)."]}